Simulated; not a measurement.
{"formula": "BaMnP2O7", "space_group": "P2_1/c", "property": "magnetic ground state among collinear orders", "method": {"name": "r²SCAN+U (U = 1.7 eV on Mn)", "program": "dft", "known_error": "On oxides and halides with a U in our tests, it told rightly whether a magnet has a net moment or is an antiferromagnet in 158 of 184, missed measured ordered moments by 0.3 μB on average, and gave an order to 10 of 11 that really have none. Its competing phases and elements may have used one too. Put on one zero, their energies agreed within 0.13 meV per atom in nine of ten, but about one magnetic run in fifty ended in another state."}, "notes": ["The moments are spins alone, and a site's is that within a sphere whose radius is about 0.4 of its atom's shortest bond.", "In our tests on oxides of divalent Mn or Ni, the gap in r²SCAN with a U was mostly too narrow, by up to 1.8 eV."], "caution": "Some of these results are doubtful; see the notes after them.", "structure": {"cell": {"a": 5.579, "b": 8.593, "c": 14.042, "beta": 112.97}, "sites": [["Ba", "4e", 0.0594, 0.1417, 0.2799], ["Mn", "4e", 0.4268, 0.1583, 0.6081], ["P", "4e", 0.2054, 0.693, 0.0184], ["P", "4e", 0.4138, 0.55, 0.6624], ["O", "4e", 0.0624, 0.1675, 0.4795], ["O", "4e", 0.2116, 0.6789, 0.9111], ["O", "4e", 0.2838, 0.6276, 0.5494], ["O", "4e", 0.2967, 0.0816, 0.796], ["O", "4e", 0.2898, 0.6254, 0.7312], ["O", "4e", 0.3431, 0.1211, 0.1479], ["O", "4e", 0.4132, 0.5925, 0.0985]], "relaxed_in": "r²SCAN+U (U = 1.7 eV on Mn)", "starting_structure": "a calculated one from the Materials Project"}, "values": {"magnetic_order": "antiferromagnetic", "kind_of_order_is_decided_in_this_method": true, "net_moment_μB_per_formula_unit": 0.0, "site_moments_μB": {"Mn": [4.18, -4.18]}, "list_of_orders": [{"order": "the ground state's order (spins opposed in none of the Mn–Mn pairs at 4.38 Å, all at 5.29 Å and all at 5.70 Å)", "energy_meV_per_magnetic_atom": -1.3}, {"order": "spins opposed in none of the Mn–Mn pairs at 4.38 Å, all at 5.29 Å and half at 5.70 Å", "energy_meV_per_magnetic_atom": -1.1}, {"order": "spins opposed in all of the Mn–Mn pairs at 4.38 Å, all at 5.29 Å and all at 5.70 Å", "energy_meV_per_magnetic_atom": -1.0}, {"order": "spins opposed in all of the Mn–Mn pairs at 4.38 Å, none at 5.29 Å and all at 5.70 Å", "energy_meV_per_magnetic_atom": -0.9}, {"order": "parallel spins", "energy_meV_per_magnetic_atom": 0}]}, "ground_state": {"method": "r²SCAN+U", "program": "dft", "energy_above_hull_meV_per_atom": 0}, "notes_on_the_results": {"notes": ["By their coarse meshes of k-points, the list's energies can be several meV off.", "Spins are parallel out to 4.38 Å, and opposed in all of the Mn–Mn pairs at 5.29 Å and in all at 5.58 Å. The spins form (1 0 −2) layers 2.1 to 3.0 Å apart, two up and two down.", "This is the lowest state found from 13 collinear starts. The list's distances and energies, per Mn, are from rougher runs with fewer k-points, on the structure relaxed from parallel spins. With the full k-points, and relaxed only where that promised a gain, this state lies 1.3 meV per Mn below parallel spins. Relaxing this order promised next to no gain, so its structure is the one to which the parallel start relaxed. The list leaves out further states, from −0.8 up."]}}